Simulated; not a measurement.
{"formula": "Sr5Sb2O2", "space_group": "Ima2", "property": "electric field gradients and quadrupole couplings", "method": {"name": "r²SCAN+rVV10", "program": "dft", "known_error": "In our tests on 74 crystals, 83 quadrupole couplings of various elements lay typically 10% from the measured ones, and within 25% four times in five, though small ones can be far off."}, "notes": ["The gradients are for atoms at rest. Vzz is the tensor's principal value of largest size. A coupling is the size of eQVzz/h, for the isotope's tabulated quadrupole moment Q (Stone, IAEA, INDC(NDS)-0833, 2021). A site's number counts its element's sites in the structure's order.", "Spin–orbit coupling is left out, which can move the gradients at and beside Sb. In our tests it moved some heavy elements' by next to nothing, and Bi's in Bi₂Se₃ by over half.", "The remaining notes are on the crystal's structure and ground state.", "The gap in r²SCAN+rVV10 is typically 20 to 30% too narrow, by our tests.", "With spin–orbit coupling a gap in r²SCAN+rVV10 is usually too narrow, so it needn't be nearer the real one than the gap without."], "values": {"sites": {"Sr1": {"Vzz_1e21_V_per_m2": -10.4, "asymmetry": 0.55, "isotope": "87Sr", "quadrupole_coupling_size_MHz": 76.9, "highest_NQR_line_MHz": 12.5}, "Sr2": {"Vzz_1e21_V_per_m2": -10.8, "asymmetry": 0.14, "isotope": "87Sr", "quadrupole_coupling_size_MHz": 79.9, "highest_NQR_line_MHz": 13.3}, "Sr3": {"Vzz_1e21_V_per_m2": -8.3, "asymmetry": 0.16, "isotope": "87Sr", "quadrupole_coupling_size_MHz": 61.2, "highest_NQR_line_MHz": 10.2}, "Sb": {"Vzz_1e21_V_per_m2": -4.95, "asymmetry": 0.29, "Vzz_axis": "towards a neighbouring Sr", "isotope": "121Sb", "quadrupole_coupling_size_MHz": 65.0, "highest_NQR_line_MHz": 19.2}, "O1": {"Vzz_1e21_V_per_m2": 4.03, "asymmetry": 0.02, "isotope": "17O", "quadrupole_coupling_size_MHz": 2.5, "highest_NQR_line_MHz": 0.748}, "O2": {"Vzz_1e21_V_per_m2": 0.7, "asymmetry": 0.36, "isotope": "17O", "quadrupole_coupling_size_MHz": 0.432, "highest_NQR_line_MHz": 0.126}}}, "structure": {"cell": {"a": 21.014, "b": 7.111, "c": 7.031}, "sites": [["Sr", "4b", 0.25, 0.1308, 0], ["Sr", "8c", 0.0033, 0.2488, 0.1218], ["Sr", "8c", 0.142, 0.526, 0.8827], ["Sb", "8c", 0.1112, 0.5038, 0.3676], ["O", "4a", 0, 0, 0.3727], ["O", "4b", 0.25, 0.0749, 0.3373]], "relaxed_in": "r²SCAN+rVV10", "starting_structure": "a calculated one from the Alexandria database"}, "ground_state": {"method": "r²SCAN+rVV10", "program": "dft", "energy_above_hull_meV_per_atom": 69, "magnetic_order": "none"}, "notes_on_the_results": {"notes": ["By Löwdin's projections, Sb's p orbital along the axis of Vzz holds 1.36 electrons, and the two across it 1.34 each on average. These counts move charge from anions to cations, so they compare only between sites with like neighbours, and to about 0.03 electron. In our tests an imbalance of under 0.2 electron followed the gradient poorly."]}, "run_times": {"this_property": ["r²SCAN+rVV10 single point with electric field gradients (18 atoms, 72 k-points): 29 s on 16 vCPUs (AMD EPYC).", "r²SCAN+rVV10 single point (18 atoms, 72 k-points): 26 s on 16 vCPUs (AMD EPYC).", "Together these used 15 vCPU-minutes."]}}